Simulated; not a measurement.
{"formula": "Pd14PtIn", "space_group": "Amm2", "property": "magnetocrystalline anisotropy and orbital moments", "method": {"name": "r²SCAN with spin–orbit coupling, in the projected form, by second variation, summed by tetrahedra, without the spins' canting", "program": "dft", "known_error": "On 20 ferromagnetic metals in our tests, given their measured structures and orders, it had the measured easy direction for 16 and the anisotropy constant within a factor of two for 10, but another order can reverse its sign. r²SCAN has no unique form for spins that can tilt. On 60 random magnets with small cells, in the DFT code but with smearing, older PAW data and coarser k-meshes, the spin–orbit part in its multicollinear form, which we trust less, differed from the projected form's by a median of 21%, and had the other sign for 6."}, "notes": ["The anisotropy is for 0 K, and includes the dipolar energy. We haven't tested the orbital moments against measurements.", "An element's sites are numbered as they come in the structure."], "caution": "Some of these results are doubtful; see the notes after them.", "values": {"anisotropy_constant_MJ_per_m3": 0.047, "anisotropy_energy_meV_per_magnetic_atom": 0.0048, "hard_axis": "b", "direction_is_clear_of_the_k_point_error": false, "spin_magnetisation_T": 0.21, "orbital_moments_μB": {"spins along c": {"Pd1": 0.048, "Pd2": 0.052, "Pd3": 0.03, "Pd4": 0.039, "Pd5": 0.054, "Pd6": 0.029, "Pd7": 0.026, "Pt": 0.105}, "spins along a": {"Pd1": 0.055, "Pd2": 0.042, "Pd3": 0.041, "Pd4": 0.042, "Pd5": 0.046, "Pd6": 0.007, "Pd7": 0.035, "Pt": 0.101}}}, "structure": {"cell": {"a": 9.123, "b": 5.57, "c": 9.597}, "sites": [["Pd", "2a", 0, 0, 0.0004], ["Pd", "2a", 0, 0, 0.5], ["Pd", "4c", 0.2479, 0, 0.6677], ["Pd", "4c", 0.2494, 0, 0.1681], ["Pd", "4d", 0, 0.2497, 0.2502], ["Pd", "4e", 0.5, 0.2497, 0.0858], ["Pd", "8f", 0.2492, 0.2494, 0.4179], ["Pt", "2b", 0.5, 0, 0.3345], ["In", "2b", 0.5, 0, 0.8351]], "relaxed_in": "r²SCAN", "starting_structure": "a calculated one from the Alexandria database"}, "ground_state": {"method": "r²SCAN", "program": "dft", "energy_above_hull_meV_per_atom": 26, "magnetic_order": "ferromagnetic"}, "notes_on_the_results": {"notes": ["Spin–orbit coupling is added to the collinear state by second variation. In r²SCAN the spin moments within atomic spheres are Pd1 0.39, Pd2 0.33, Pd3 0.29, Pd4 0.32, Pd5 0.40, Pd6 0.22, Pd7 0.29, Pt 0.29 μB. The magnetic atoms are taken to be those of Pd1, Pd2, Pd3, Pd4, Pd5, Pd6, Pd7 and Pt.", "The easiest direction comes out as c. Spins along a cost 0.0048 meV per magnetic atom more, and along b, the hardest, 0.2650. The barrier between the first two is K = 0.047 MJ/m³, to within about 0.086 from the k-points and how they are summed. K is too near its error, so which direction is easier isn't settled.", "In meV per magnetic atom, the energy along a less that along c is made of −0.0088 from spin–orbit coupling in second variation with smearing, +0.0135 from removing the smearing and +0.0001 from the dipolar fields between the atoms (without a sample's shape). Half the change in each element's spin–orbit energy is Pd +0.0737, Pt −0.0706, In −0.0004. That splits what two elements cause together equally between them, and would add up to the first part if second order were exact. The shares leave out what removing the smearing adds, so they are at best a rough guide to which element causes the anisotropy.", "Orbital moments are means over a site's atoms, projected on orthogonalised (Löwdin) atomic orbitals, in second variation, and positive where parallel to the atom's spin.", "The anisotropy field 2|K|/M would be 0.57 T and the hardness 1.16, but no field, magnetic hardness or energy product is given as a value, since K's sign isn't settled.", "The elements' parts nearly cancel, so second variation may be far off a self-consistent result.", "The dipolar part is summed over the spin density of the run without spin–orbit coupling. It leaves out each atom's field on itself, taking an atom to be all the points that lie nearest to it.", "In its projected form, r²SCAN sees the spin density only along the direction that is being tested, so a tilt of the spins away from that direction has no exchange field. Symmetry lets the spins cant when they lie along some of these directions. The projected form leaves out the energy of that canting, which can exceed the whole anisotropy, and reverse its sign.", "The finest k-mesh has 4,860 points. The directions' energies are summed on it by tetrahedra, which have no smearing but converge more slowly with the k-mesh. The density, the spin and orbital moments and the elements' shares have a Gaussian smearing of 0.1 eV. The PAW data and the cutoff, of 627 eV, are the defaults of the DFT code.", "The remaining notes are on the crystal's structure and ground state.", "DFT often gives a metal weak moments that the real one lacks, so this one's may not be real."]}, "run_times": {"this_property": ["r²SCAN single point (16 atoms, 180 k-points, spin-polarised): 2.4 min on 8 vCPUs (Intel Xeon).", "NumPy and SciPy, dipolar sum over the spin density: 25 s on 8 vCPUs (Intel Xeon).", "r²SCAN single point with force-theorem magnetic anisotropy, continued from the converged state, 2 runs (16 atoms, 180 k-points, spin-polarised): 13 min (1,440-point k-mesh for the non-self-consistent bands) and 27 min (4,860-point k-mesh for the non-self-consistent bands) on 8 vCPUs (Intel Xeon).", "Together these used 5.7 vCPU-hours."]}}